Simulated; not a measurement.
{"formula": "Ta4W3", "space_group": "Cm", "property": "optical response and colour of a metal", "method": {"name": "r²SCAN", "program": "dft", "known_error": "In our tests on 21 metals, its reflectance near 633 nm missed the measured one by 4 percentage points in the median, but by 19 to 28 in copper, TiN and AuAl₂, and in an earlier test by 38 in VN."}, "notes": ["The spectrum is that of independent particles, without local fields or spin–orbit coupling. The free electrons' damping isn't calculated, but taken as 0.1 eV. The transitions between bands are smeared by 0.1 eV, and their lifetimes, which would smooth peaks and dips, are left out.", "A reflectance is a flat surface's at normal incidence, and the colour is that of its mirror reflection in daylight. They and ε are means over polarisations. The film is free-standing and has that mean ε, and the sunlight is AM1.5G. The sphere is far smaller than the wavelength, and a value for a range is a mean over photon energy.", "The lowest plasmon is taken as the first energy at which ε₁ rises through zero with an ε₂ under 2, or under 5 if that zero is sharp. The strongest peak of energy loss can lie far higher. Over 8 eV ε₁ often grazes zero, so the plasmon can be many eV wide, and another zero could have counted. Its energy hasn't been tested against measurement."], "structure": {"cell": {"a": 10.271, "b": 3.221, "c": 7.266, "beta": 98.2}, "sites": [["Ta", "2a", 0, 0, 0], ["Ta", "2a", 0.14, 0, 0.4317], ["Ta", "2a", 0.2801, 0, 0.8462], ["Ta", "2a", 0.7203, 0, 0.1451], ["W", "2a", 0.4274, 0, 0.2875], ["W", "2a", 0.5655, 0, 0.7122], ["W", "2a", 0.8603, 0, 0.568]], "relaxed_in": "r²SCAN", "starting_structure": "a calculated one from the Alexandria database"}, "values": {"unscreened_plasma_energy_of_free_electrons_eV": 6.22, "least_unscreened_plasma_energy_over_polarisations_eV": 5.25, "polarisation_of_plasmon_and_onset": "in the direction in which the crystal conducts best", "lowest_plasmon_eV": 23.73, "interband_onset_eV": null, "reflectance_percent": {"450 nm": 50, "550 nm": 53, "633 nm": 54, "650 nm": 54}, "permittivity_at_633_nm": {"ε1": 0.37, "ε2": 21}, "interband_ε2": {"0.5 eV": 82, "0.75 eV": 57, "1 eV": 28, "1.25 eV": 20, "1.5 eV": 18, "2 eV": 20, "3 eV": 18, "5 eV": 17}, "colour_CIELAB": {"L*": 78, "a*": 0, "b*": 2, "C*": 2}, "sunlight_absorbed_by_an_opaque_piece_percent": 36, "daylight_through_a_10_nm_film_percent": 22, "width_of_hyperbolic_range_eV": 0.0, "absorption_of_a_small_sphere_in_water_um2_per_um3": {"400 to 700 nm": 13, "700 to 1350 nm": 5.3}, "mean_interband_ε2_from_800_to_2500_nm": 38}, "ground_state": {"method": "r²SCAN", "program": "dft", "energy_above_hull_meV_per_atom": 15, "magnetic_order": "none"}, "notes_on_the_results": {"notes": ["The free electrons' plasma energy is 6.22 eV (7.2 along b, 6.1 at 11° from c and 5.3 at 19° from a). The plasmon is given for light polarised in the direction in which the crystal conducts best. That polarisation's ε₁ first rises through zero at 1.95 eV, but with an ε₂ of 20 that is too damped to count as a plasmon. The lowest zero that is sharp, or has little loss, is the plasmon at 23.73 eV.", "Up to 8 eV, the mean ε₂ of the transitions between bands has a local peak of 20 at 5.3 eV. For light polarised in the direction in which the crystal conducts best, the ε₂ of the transitions between bands is already over 1 at 0.3 eV, the lowest energy that is looked at, so no onset is given. A clear window, in which it stays under 1 just above the plasmon, is looked for only where the plasmon lies under 5 eV.", "At 633 nm, by axis, ε is −0.15 + 21i nearly perpendicular to the bc plane, 0.02 + 20i along b and 1.2 + 20i at 9° from c. Depending on the polarisation, the reflectance runs from 53 to 55%, a contrast of 2 points.", "The absorption of a small sphere of it in water has no strong, clear peak between 0.5 and 5 eV, but rises to 26 μm² per μm³ by 5 eV. The sphere's plasmon needs ε₁ near −3.5 and a small ε₂.", "From 1.79 eV to 2.00 eV, ε₁ is negative for one polarisation and positive for another, and that is the widest of several such stretches. But to count as hyperbolic it has to be larger in size than ε₂ in both, and no such range is 0.05 eV wide. Within that stretch it comes nearest at 1.87 eV, where ε is −0.74 + 21i nearly perpendicular to the bc plane and 0.76 + 20i at 9° from c."]}, "run_times": {"this_property": ["r²SCAN single point with independent-particle optics (7 atoms, 540 k-points, 270-point k-mesh for the optics, 120 bands, k·p interpolation between the k-points): 3.9 min on 4 vCPUs (Intel Xeon)."]}}